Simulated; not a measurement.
{"formula": "CsLiBaP2O7", "space_group": "P2_1/c", "property": "surface energy and band edges", "of": {"face": "(0 1 0)", "termination": "Li, with O at 0.22 Å beneath it as cut"}, "method": {"name": "r²SCAN on a slab", "program": "dft"}, "notes": ["The cut parts a slightly buckled plane of atoms, and a face that ends in the whole plane can have very different values.", "The slab is bare and stoichiometric. A learned potential (PET-OMat) chose its cut and starting positions, from which r²SCAN relaxed it.", "The remaining notes are on the crystal's structure and ground state.", "The gap in r²SCAN is typically 20 to 30% too narrow, by our tests."], "caution": "Some of these results are doubtful; see the notes after them.", "values": {"surface_energy_J_per_m2": null, "ionisation_energy_eV": null, "electron_affinity_eV": null}, "structure": {"cell": {"a": 7.106, "b": 10.838, "c": 10.732, "beta": 105.66}, "sites": [["Cs", "4e", 0.2467, 0.1727, 0.0042], ["Li", "4e", 0.3362, 0.7413, 0.6414], ["Ba", "4e", 0.195, 0.5577, 0.8781], ["P", "4e", 0.1632, 0.6351, 0.3374], ["P", "4e", 0.3774, 0.0155, 0.6974], ["O", "4e", 0.004, 0.0494, 0.1617], ["O", "4e", 0.1234, 0.7212, 0.221], ["O", "4e", 0.1803, 0.0576, 0.612], ["O", "4e", 0.2428, 0.705, 0.4632], ["O", "4e", 0.346, 0.5451, 0.3287], ["O", "4e", 0.4647, 0.586, 0.1304], ["O", "4e", 0.4804, 0.6204, 0.7565]], "relaxed_in": "r²SCAN", "starting_structure": "a measured one from the Crystallography Open Database", "slab": {"atoms": 48, "thickness_A": 10.8, "surface_cell": {"a": 7.11, "b": 10.73, "gamma": 105.7}}}, "ground_state": {"method": "r²SCAN", "program": "dft", "energy_above_hull_meV_per_atom": 0, "magnetic_order": "none"}, "notes_on_the_results": {"notes": ["More than 3.5 Å below the face, neighbouring atoms move 0.5 Å against each other as the slab relaxes, so it may no longer be a piece of this crystal. So its figures are unreliable, and none is given as a value.", "The cut breaks 10.9 Cs–O (3.22 to 3.84 Å), 5.4 Ba–O (2.72 to 2.89 Å) and 5.4 Li–O (1.97 to 2.10 Å) bonds per nm², for the two new faces together."], "on_the_method": {"known_error": "None applies, since it gives no value."}}, "run_times": {"this_property": ["The learned potential PET-OMat, first guess at the structure, which DFT may not use (48 atoms): 18 s on 4 vCPUs (AMD EPYC).", "The learned potential PET-OMat, screening and relaxations of candidate slabs, 4 runs: from 4.5 min (at most 128 atoms, 1 face) to 30 min (at most 200 atoms, 8 faces) on 16 vCPUs, summing to 60 min.", "r²SCAN relaxation in a fixed cell, 5 runs (6 k-points, cell with vacuum): from 38 s (48 atoms, 6 steps) to 6.7 min (144 atoms, 13 steps) on 16 vCPUs (Intel Xeon), summing to 13 min.", "r²SCAN single point, 9 runs: from 12 s (48 atoms, 4 k-points, cell with vacuum) to 3.0 min (144 atoms, 6 k-points, cell with vacuum) on 16 vCPUs, summing to 6.8 min.", "r²SCAN single point with band energies, 3 runs: from 22 s (48 atoms, 12 k-points, bands at 1 k-point) to 4.9 min (144 atoms, 6 k-points, bands at 17 k-points, cell with vacuum) on 16 vCPUs (Intel Xeon), summing to 7.6 min.", "r²SCAN single point with band energies (48 atoms, 6 k-points, bands at 1 k-point): 23 s on 4 vCPUs (Intel Xeon).", "HSE06 single point (48 atoms, 6 k-points): 22 s on 32 vCPUs (Intel Xeon).", "HSE06 single point (48 atoms, 4 k-points, cell with vacuum): 80 s on 16 vCPUs (Intel Xeon).", "Together these used 24 vCPU-hours.", "These runs were for 3 cuts of its faces together."]}}